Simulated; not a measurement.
{"material": "amorphous C₅₉H₃₂Si₉ at 2.151 g/cm³", "family": "covalent amorphous films", "design": {"base": "C", "second": "H", "second_percent": 32, "third": "Si", "third_percent": 9, "fourth": null, "fourth_percent": 0, "packing": 84}, "nominal_atomic_percent": {"C": 59.0, "H": 32.0, "Si": 9.0}, "method": "One cell of this glass, which learned potentials quenched from the melt and DFT then relaxed. One cell's values scatter about the glass's. Springs hindered gas molecules from forming while it was hot, and where there is Si they also hinder any O from bonding to C or H. The density is an input. So fast a quench leaves far more dangling bonds than a real film has, and the composition may really crystallise or unmix. VASP then calculated the cells in r²SCAN+rVV10 at one k-point, without spin. A cell counts as relaxed if no force is over 0.15 eV/Å. A learned potential proposes how the ions follow a strain or a field, and directions in which it slides are pinned. That can leave one cell's modulus a fifth too high. The moduli are Voigt's averages, an upper bound. Neighbours are counted within 0.4 Å of the sum of their covalent radii but not across four-membered rings, and their means are over the atoms other than hydrogen. The mean bond length averages each kind of bond's median, and leaves out bonds to hydrogen. The formation energy is from the elements' crystals and molecules, whose runs had their own cutoff and k-meshes, with no correction. The electrons' responses are plain r²SCAN's. The spectrum is of independent electrons on a finer mesh, with the empty bands raised by HSE06's shift. The index is at 633 nm, from ε∞ in a finite field, with that spectrum's dispersion. A defect's absorption can pull a cell's index below √ε∞.", "check_against_measurements": {"summary": "Against measurements on deposited films, at their measured densities, this method's mean error, and its root-mean-square error in a change, were: Young's modulus 15% high and 31% (9 cases, and 4 with no value); index 31% high and 76% (10 cases, and 7 with no value); dielectric constant κ 4% low and 23% (13 cases, and 1 with no value). Over amorphous materials of all sorts, they were 1% high and 2% for 50 bond lengths, and 1% high and 13% for 53 coordination numbers. The index did no better than predicting no change. No formation energy or thermal conductivity was compared.", "properties": {"Young's modulus": {"bar": "missed, with an error in a change of 31%, against a bar of 22% and 143% for predicting no change", "least_change_taken_as_resolved": "37%"}, "dielectric constant κ": {"bar": "missed, with an error in a change of 23%, against a bar of 15% and 40% for predicting no change", "least_change_taken_as_resolved": "27%"}, "mean bond length": {"bar": "missed, with an error in a change of 2.7% among films, against a bar of 2% and 22% for predicting no change", "least_change_taken_as_resolved": "4%"}, "mean coordination number": {"bar": "missed, with an error in a change of 13% (15% among films), against a bar of 10% and 69% for predicting no change", "least_change_taken_as_resolved": "17%"}}, "failed": {"refractive index": "an error in a change of 76%, against a bar of 3.5% and 18% for predicting no change"}}, "atoms_in_the_cell": {"C": 78, "H": 42, "Si": 12}, "density_g_per_cm3": 2.151, "youngs_modulus_gpa": 158.476, "mean_coordination": 3.556, "mean_bond_length_angstrom": 1.63, "formation_energy_ev_per_atom": 0.225, "pressure_gpa": 6.421, "bulk_modulus_gpa": 120.929, "shear_modulus_gpa": 61.828, "hse06_gap_between_levels_at_gamma_ev": 0.326, "failures": ["It gave no response to a field. The electrons didn't reach self-consistency."], "structure_from_the_learned_potential": {"cubic_cell_side_angstrom": 10.053, "positions_angstrom": {"C": [[1.472, 5.11, 2.827], [9.462, 4.545, 6.657], [2.078, 6.17, 3.671], [7.294, 1.512, 7.106], [8.178, 8.255, 5.418], [6.694, 2.465, 0.431], [3.885, 7.766, 4.231], [3.475, 1.224, 0.344], [5.33, 2.975, 9.72], [2.684, 0.49, 2.662], [5.895, 1.138, 0.67], [6.795, 1.378, 5.799], [6.043, 8.825, 0.072], [1.937, 8.123, 0.083], [1.493, 3.461, 7.711], [0.535, 8.135, 2.136], [0.25, 4.37, 7.889], [1.167, 7.36, 1.081], [7.213, 2.272, 4.803], [1.012, 6.99, 4.307], [8.172, 4.249, 1.331], [1.507, 1.246, 4.681], [3.378, 6.512, 3.656], [0.362, 7.942, 3.532], [3.814, 0.864, 1.746], [5.7, 0.556, 5.598], [4.39, 5.831, 2.791], [9.563, 3.694, 8.995], [8.534, 3.504, 6.403], [1.239, 1.977, 7.73], [6.673, 5.895, 7.927], [5.35, 8.9, 8.919], [5.166, 0.974, 1.932], [2.462, 3.75, 8.834], [3.924, 1.591, 4.502], [5.071, 0.633, 4.281], [4.789, 1.524, 9.718], [7.07, 3.441, 1.476], [4.37, 3.911, 0.435], [1.74, 9.205, 8.025], [3.143, 9.102, 7.874], [8.183, 2.567, 7.382], [0.25, 0.927, 4.023], [9.779, 8.976, 9.61], [6.565, 4.637, 3.544], [2.489, 5.187, 9.459], [6.872, 2.115, 3.387], [5.836, 9.766, 7.867], [1.213, 2.909, 1.636], [5.821, 5.06, 6.987], [6.02, 0.877, 3.108], [8.82, 9.661, 8.702], [3.949, 8.559, 8.922], [2.712, 1.103, 4.029], [5.072, 9.967, 6.687], [7.905, 3.421, 5.141], [6.856, 9.996, 0.416], [4.019, 5.283, 9.846], [4.025, 2.743, 5.41], [6.294, 3.41, 2.765], [0.631, 6.502, 5.665], [8.337, 5.792, 4.901], [1.714, 3.638, 2.944], [7.691, 0.497, 9.312], [3.288, 7.946, 10.02], [6.314, 6.989, 4.082], [7.703, 4.622, 4.409], [1.157, 8.884, 9.219], [6.881, 0.59, 8.07], [3.723, 9.643, 6.728], [7.991, 1.941, 9.761], [5.624, 7.936, 1.158], [5.242, 7.663, 4.897], [7.663, 6.998, 4.764], [8.593, 2.792, 8.714], [9.516, 5.625, 5.767], [5.794, 5.761, 3.434], [1.513, 6.643, 6.698]], "H": [[3.151, 8.223, 4.887], [0.457, 1.654, 7.05], [9.346, 0.231, 7.978], [8.3, 8.914, 8.099], [8.712, 1.873, 0.537], [2.768, 3.403, 3.1], [9.535, 1.673, 4.257], [6.669, 5.512, 8.949], [4.578, 5.441, 8.929], [4.75, 5.2, 7.147], [3.066, 9.956, 5.935], [0.386, 5.212, 3.0], [4.578, 9.761, 4.05], [4.801, 4.1, 1.388], [1.165, 9.591, 7.196], [4.069, 2.474, 6.475], [2.169, 1.472, 7.478], [5.235, 3.202, 2.65], [0.954, 1.647, 8.727], [6.034, 3.999, 7.088], [4.037, 4.82, 2.633], [2.551, 9.455, 2.687], [1.963, 3.748, 6.766], [4.938, 3.311, 5.223], [3.181, 3.416, 5.272], [8.859, 7.98, 6.227], [1.518, 1.734, 5.633], [5.136, 7.111, 5.831], [3.968, 8.435, 3.368], [2.85, 0.497, 9.885], [6.334, 6.928, 7.966], [7.854, 2.003, 2.89], [2.436, 7.168, 6.513], [7.378, 8.864, 5.826], [3.45, 3.606, 8.385], [6.012, 5.301, 5.951], [5.606, 8.631, 5.169], [4.808, 1.132, 8.723], [5.549, 3.347, 8.725], [1.196, 3.27, 3.828], [5.013, 8.61, 1.806], [7.712, 5.903, 7.603]], "Si": [[1.408, 5.557, 1.009], [9.881, 3.927, 0.716], [9.73, 9.552, 1.323], [4.295, 6.698, 0.966], [7.615, 9.732, 2.366], [9.228, 9.277, 4.115], [8.375, 6.027, 1.455], [6.976, 7.565, 2.383], [9.675, 7.055, 9.908], [0.944, 1.133, 2.199], [2.715, 2.905, 0.404], [1.106, 5.979, 8.347]]}}, "structure_relaxed_by_dft": {"cubic_cell_side_angstrom": 10.053, "positions_angstrom": {"C": [[1.463, 5.101, 2.853], [9.486, 4.543, 6.64], [2.066, 6.171, 3.69], [7.304, 1.521, 7.083], [8.119, 8.23, 5.488], [6.72, 2.483, 0.429], [3.865, 7.784, 4.231], [3.487, 1.233, 0.341], [5.364, 2.999, 9.72], [2.703, 0.455, 2.651], [5.907, 1.157, 0.658], [6.799, 1.386, 5.77], [6.064, 8.828, 0.05], [1.933, 8.178, 0.135], [1.507, 3.436, 7.685], [0.323, 8.011, 2.131], [0.278, 4.363, 7.867], [1.126, 7.358, 1.064], [7.226, 2.271, 4.777], [0.999, 7.01, 4.329], [8.208, 4.303, 1.388], [1.529, 1.27, 4.661], [3.362, 6.522, 3.664], [0.277, 7.891, 3.558], [3.831, 0.841, 1.736], [5.705, 0.552, 5.573], [4.375, 5.839, 2.81], [9.59, 3.683, 8.974], [8.567, 3.494, 6.381], [1.246, 1.95, 7.727], [6.672, 5.885, 7.93], [5.36, 8.898, 8.9], [5.178, 0.981, 1.919], [2.487, 3.738, 8.805], [3.965, 1.575, 4.472], [5.116, 0.617, 4.243], [4.803, 1.545, 9.704], [7.101, 3.484, 1.475], [4.394, 3.931, 0.425], [1.739, 9.187, 8.029], [3.142, 9.094, 7.886], [8.207, 2.565, 7.359], [0.274, 0.942, 4.01], [9.762, 8.957, 9.592], [6.554, 4.652, 3.556], [2.496, 5.17, 9.459], [6.896, 2.132, 3.357], [5.836, 9.77, 7.845], [1.203, 2.898, 1.638], [5.814, 5.05, 6.991], [6.063, 0.875, 3.08], [8.819, 9.659, 8.678], [3.953, 8.55, 8.925], [2.744, 1.063, 4.034], [5.053, 9.984, 6.675], [7.943, 3.418, 5.114], [6.867, 10.013, 0.391], [4.015, 5.294, 9.829], [4.013, 2.707, 5.443], [6.301, 3.435, 2.756], [0.648, 6.519, 5.692], [8.343, 5.803, 4.916], [1.704, 3.628, 2.959], [7.697, 0.508, 9.284], [3.278, 7.972, 10.049], [6.289, 6.999, 4.109], [7.713, 4.627, 4.42], [1.15, 8.891, 9.231], [6.885, 0.6, 8.042], [3.715, 9.648, 6.73], [8.002, 1.949, 9.752], [5.628, 7.955, 1.138], [5.199, 7.658, 4.928], [7.623, 6.995, 4.836], [8.622, 2.789, 8.7], [9.531, 5.635, 5.775], [5.768, 5.763, 3.473], [1.545, 6.659, 6.708]], "H": [[3.12, 8.261, 4.866], [0.466, 1.622, 7.04], [9.357, 0.227, 7.958], [8.279, 8.922, 8.077], [8.725, 1.849, 0.528], [2.76, 3.39, 3.119], [9.552, 1.674, 4.27], [6.628, 5.53, 8.966], [4.58, 5.47, 8.919], [4.737, 5.176, 7.152], [3.04, 9.941, 5.942], [0.371, 5.212, 3.003], [4.623, 9.743, 4.008], [4.824, 4.14, 1.377], [1.162, 9.556, 7.189], [3.719, 2.391, 6.459], [2.173, 1.425, 7.497], [5.239, 3.222, 2.654], [0.945, 1.643, 8.73], [6.042, 3.988, 7.081], [4.036, 4.821, 2.648], [2.578, 9.415, 2.651], [1.968, 3.712, 6.729], [5.006, 3.136, 5.518], [3.328, 3.508, 5.145], [8.822, 7.973, 6.286], [1.537, 1.819, 5.588], [5.068, 7.073, 5.844], [3.988, 8.437, 3.359], [2.856, 0.513, 9.871], [6.366, 6.934, 7.926], [7.886, 2.02, 2.878], [2.458, 7.206, 6.507], [7.332, 8.868, 5.883], [3.478, 3.62, 8.351], [5.992, 5.313, 5.955], [5.555, 8.617, 5.239], [4.786, 1.165, 8.703], [5.597, 3.381, 8.729], [1.179, 3.251, 3.839], [5.021, 8.641, 1.785], [7.72, 5.845, 7.632]], "Si": [[1.441, 5.57, 1.026], [9.89, 3.943, 0.701], [9.682, 9.523, 1.317], [4.297, 6.715, 0.955], [7.577, 9.763, 2.375], [9.191, 9.271, 4.167], [8.425, 6.123, 1.554], [6.954, 7.614, 2.41], [9.706, 7.051, 9.868], [0.954, 1.091, 2.194], [2.719, 2.911, 0.397], [1.126, 5.968, 8.342]]}}, "run_times": ["melt and quenches on learned NEPs in LAMMPS, and an anneal on PET-MAD-S 1.6, 6 runs (130 to 132 atoms): 8,474 to 9,779 s each on 4 vCPUs (AMD EPYC).", "r²SCAN+rVV10 relaxation in VASP, 6 runs (130 to 132 atoms): 401 to 1,259 s each on 16 vCPUs (AMD EPYC, Intel Xeon).", "r²SCAN response to a field in VASP (131 atoms): 1,426 s on 16 vCPUs (AMD EPYC).", "r²SCAN+rVV10 force constants in VASP (131 atoms): 632 s on 16 vCPUs (AMD EPYC).", "r²SCAN+rVV10 elastic constants in VASP, 6 runs (130 to 132 atoms): 602 to 1,091 s each on 16 vCPUs (AMD EPYC, Intel Xeon).", "HSE06 levels in VASP, 4 runs (130 to 132 atoms): 76 to 136 s each on 16 vCPUs (AMD EPYC, Intel Xeon).", "r²SCAN optical spectrum in VASP, 4 runs (130 to 132 atoms): 364 to 419 s each on 16 vCPUs (AMD EPYC).", "r²SCAN response to a field in VASP, with no result, 3 runs: 76 to 4,719 s each on 16 vCPUs (AMD EPYC)."]}